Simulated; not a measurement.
{"formula": "RhPd5In6", "space_group": "Cmmm", "property": "Bader charges", "method": {"name": "r²SCAN, with Bader's analysis of the density", "program": "our DFT code", "known_error": "In our tests on over 100 crystals, our DFT code's and VASP's mean charges of an element differed by 0.01 e in the median, and by about 0.3 e at most, in perchlorates, where our DFT code's match a calculation with all the electrons."}, "notes": ["A Bader charge is not an oxidation state: in a salt it's usually smaller, and in an alloy it also counts how the atoms share the space.", "Our own script averages the atoms' charges, and gives any maximum of the density on a bond between two like atoms of a non-metal or metalloid to those atoms.", "Electrons between the atoms, as in an electride, count as an atom's unless the density has a maximum there."], "values": {"mean_charges_e": {"Rh": -0.75, "Pd": -0.61, "In": 0.63}, "mean_basin_volumes_Å3": {"Rh": 18.8, "Pd": 18.4, "In": 16.1}}, "structure": {"cell": {"a": 4.607, "b": 13.851, "c": 6.496}, "sites": [["Rh", "2a", 0, 0, 0], ["Pd", "2d", 0, 0, 0.5], ["Pd", "4i", 0, 0.3314, 0], ["Pd", "4j", 0, 0.3309, 0.5], ["In", "4l", 0, 0.5, 0.2466], ["In", "8n", 0, 0.1645, 0.2483]], "relaxed_in": "r²SCAN", "starting_structure": "a calculated one from the Alexandria database"}, "ground_state": {"method": "r²SCAN", "program": "our DFT code", "energy_above_hull_meV_per_atom": 15, "magnetic_order": "none"}, "notes_on_the_results": {"notes": ["The remaining notes are on the crystal's structure and ground state.", "The crystal's relaxation began in space group P2/m with 12 atoms in the primitive cell, and ended within 0.03 Å of the higher symmetry of space group Cmmm."]}, "run_times": {"this_property": ["Our DFT code, r²SCAN single point with Bader charges (12 atoms, 440 k-points): 23 s on 16 vCPUs (AMD EPYC)."]}}